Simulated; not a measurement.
{"formula": "Ti2AlSn", "space_group": "P4/mmm", "property": "electric field gradients and quadrupole couplings", "method": {"name": "r²SCAN", "program": "dft", "known_error": "In our tests on 74 crystals, none a known magnet or with a U, 83 quadrupole couplings lay typically 10% from the measured ones, but small ones can be far off, and in four salts with nearly degenerate d orbitals Fe's Mössbauer splittings were mostly 1.6 to 3 times too large."}, "notes": ["The gradients are for atoms at rest. Vzz is the tensor's principal value of largest size. A coupling is the size of eQVzz/h, for the isotope's tabulated quadrupole moment Q (Stone, IAEA, INDC(NDS)-0833, 2021).", "Spin–orbit coupling is left out, which can move the gradients at and beside Sn. In our tests it moved some heavy elements' by next to nothing, and Bi's in Bi₂Se₃ by over half.", "The gradients are those of the magnetic state, whose order, uneven filling of the orbitals or slight distortion can give a site a gradient or an asymmetry that the structure's symmetry forbids. Where it makes a site's atoms differ, the largest is given. An NQR line leaves out the hyperfine field of that order, which would split it."], "caution": "Some of these results are doubtful; see the notes after them.", "values": {"sites": {"Ti": {"Vzz_1e21_V_per_m2": 3.4, "asymmetry": 0.75, "isotope": "49Ti", "quadrupole_coupling_size_MHz": 20.3, "highest_NQR_line_MHz": 4.09}, "Al": {"Vzz_1e21_V_per_m2": -3.11, "asymmetry": 0.0, "Vzz_axis": "along c", "isotope": "27Al", "quadrupole_coupling_size_MHz": 11.0, "highest_NQR_line_MHz": 3.3}, "Sn": {"Vzz_1e21_V_per_m2": -13.4, "asymmetry": 0.0}}}, "structure": {"cell": {"a": 4.098, "c": 4.166}, "sites": [["Ti", "2e", 0, 0.5, 0.5], ["Al", "1a", 0, 0, 0], ["Sn", "1c", 0.5, 0.5, 0]], "relaxed_in": "r²SCAN", "starting_structure": "a calculated one from the Alexandria database"}, "ground_state": {"method": "r²SCAN", "program": "dft", "energy_above_hull_meV_per_atom": 75, "magnetic_order": "antiferromagnetic", "kind_of_order_is_decided_in_this_method": false}, "notes_on_the_results": {"notes": ["By Löwdin's projections, Al's p orbital along the axis of Vzz holds 1.03 electrons, and the two across it 0.73 each on average. These counts move charge from anions to cations, so they compare only between sites with like neighbours, and to about 0.03 electron. In our tests such counts followed large changes of a gradient, but not always those of about 10%.", "At Ti and Sn, a coarser mesh of k-points may change the gradient by up to a quarter, or by 0.04 × 10²¹ V/m² where it is small.", "The remaining notes are on the crystal's structure and ground state.", "The magnetic order is undecided, since the lowest states are too close to rank with confidence. Only some starts reach its moments, and DFT often gives such a metal moments that the real one lacks, so this one's may not be real."]}, "run_times": {"this_property": ["r²SCAN single point with electric field gradients, 2 runs (8 atoms, spin-polarised): 18 s (2,744 k-points) and 24 s (1,280 k-points) on 16 vCPUs.", "r²SCAN single point (8 atoms, 1,568 k-points, spin-polarised): 36 s on 16 vCPUs (Intel Xeon).", "Together these used 21 vCPU-minutes."]}}